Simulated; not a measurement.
{"step": "Ir(hfac)(CO)2* → Ir(CF3C(O)CC(CF3)O)(CO)2* + H*", "abbreviations": {"hfac": "hexafluoroacetylacetonate, C5HO2F6"}, "face": "Ir(111)", "about": "Part of a network of reactions for the thermal atomic layer deposition of Ir on itself. The slab was cut from the crystal at rev-vdW-DF2's lattice (a = 3.859 Å), and is 11.1 Å thick, with its lowest 67% of atoms held. In rev-vdW-DF2's tests of this slab with Cl, CO and an adatom, a finer k-mesh than the energies' moved an energy of adsorption by up to 0.02 eV (1.0%), a wider cell (where the site was the same) by 0.05 eV (2.3%), and more held layers by 0.06 eV (2.9%), where the percentages are of those energies' mean size.", "method": "Plane-wave PAW DFT in our DFT code. rev-vdW-DF2 made the structures and vibrations, from starts that learned potentials proposed, and r²SCAN+rVV10, optB88-vdW and RPBE are single points on those structures. optB88-vdW is close kin to rev-vdW-DF2, so their agreement shows little, and RPBE has no dispersion, so it binds large fragments too weakly. A star marks what is adsorbed. Each fragment is alone in its cell on a clean face, where a film that grows is crowded and rough. Energies are electronic, with no zero-point energy unless they say so. The slab is Ir150, with its lowest 100 atoms held, in a cell of 1.61 nm² by 30 Å, with a dipole correction. Its k-mesh is 2×2 shifted for structures and 3×3 shifted for energies, which are extrapolated from a Gaussian smearing of 0.2 eV. Each energy had a search for lower electronic states. rev-vdW-DF2's also tested for a magnet, and the other methods have spin only where it found one. Wavenumbers are with the slab held still, so by the reduced mass the stretch of a bond to one of its atoms is too low, by up to about half where that atom is much the lighter. Reactants and products are each at their lowest found, and apart, from runs that aren't among those timed here. For a metal complex that any cycle doses, a whole silane, H2, O2, O3 and N2O, that is only among the forms in which it lands from the gas. Free molecules and solids were relaxed in rev-vdW-DF2 too, in cells and meshes of their own, and each method has one cutoff for them and the slab. Atoms count as bonded within 1.22 times the sum of their covalent radii plus 0.1 Å, and hollows of different stacking aren't told apart.", "search": "The learned potential PET-MAD began 18 scans and 40 guesses with the bonds half made, and refined the lowest, which it also tried at 24 other places. Another learned potential climbed from 32 copies of the lowest tops. DFT tried 2 of the lowest paths, and a lower one may exist. Moves between sites and conformers are taken to be faster than the step. One calculator jumped between all these structures, which is the likely cause of any warning on its trajectory's energy.", "known_errors": ["Against 15 barriers of small molecules on Ru, Rh, Ir and NiAl, derived from measurements (three are those of functionals that match molecular beams, one of them RPBE), the mean absolute error was 0.41 eV (46% of the mean size) in rev-vdW-DF2, 0.50 (55%) in r²SCAN+rVV10, 0.35 (39%) in optB88-vdW and 0.16 (18%) in RPBE. On average rev-vdW-DF2 put the 7 from the gas 0.56 eV (77%) too low, the 5 splittings on the surface 0.29 eV (31%) too low and the 3 recombinations 0.28 eV (22%) too high. In rev-vdW-DF2, 29 differences between them of over 0.2 eV (0.87 on average) were 58% off, and 86% had the right sign. So rev-vdW-DF2 missed our pass mark (0.2 eV and 25%, with differences under 50% off and 85% right in sign). RPBE met it. Trends between faces are barely tested. No measured case had a halogen, a precursor or a large ligand, or was on Mo or a silicide.", "In all 26 whole reactions that were checked against tabulated enthalpies (of metal halides, carbonyls and RuO₄), all four methods put the way from the gaseous precursor to the film too far uphill, by a mean 1.6 to 1.9 eV a molecule (47% to 57% of the mean size). Their spread doesn't show this error, and how it's shared among the steps is unknown.", "A random 162 steps were searched again on PET-MAD alone, about three times as hard and from another seed. In rev-vdW-DF2 its top was over 0.1 eV lower (about 14% of a typical barrier) in 24, and that much higher in 11. Only 10 of the lower ones were converged saddles that lead to the products, and those were at most 0.5 eV lower.", "As a test of the program alone, VASP made r²SCAN+rVV10 single points on the same structures for 1099 steps of smaller fragments without spin. Its barriers differed from our DFT code's by a mean 0.004 eV (0.6% of their mean size), and by at most 0.03."], "outcome": "The top is a saddle that was converged on DFT's forces, with a negative curvature along its mode. DFT relaxations from its two sides gave the structures before and after it. Those could stop at 0.05 eV/Å, so either may be a shelf and no true minimum.", "top_above_the_reactants_eV": {"rev-vdW-DF2": 1.06, "r²SCAN+rVV10": 1.05, "optB88-vdW": 1.18, "RPBE": 1.0, "range": "0.18 eV, 17% of their mean size (0.13 eV without RPBE)"}, "top_above_the_free_molecule_eV": {"rev-vdW-DF2": -1.79, "r²SCAN+rVV10": -2.57, "optB88-vdW": -1.66, "RPBE": 0.93, "range": "3.50 eV, 201% of their mean size (0.91 eV without RPBE)", "signs": "differ, but only by RPBE's"}, "reaction_energy_eV": {"rev-vdW-DF2": -0.1, "r²SCAN+rVV10": -0.16, "optB88-vdW": 0.01, "RPBE": -0.15, "range": "0.17 eV, 162% of their mean size (0.17 eV without RPBE)", "signs": "too near zero to tell"}, "rates": {"about": "By transition-state theory, at kT/h over the highest in free energy of the top and the two sides, with no tunnelling, diffusion or count of equivalent paths. Where two fragments meet, a constant is per site, and is to be multiplied by both coverages. The adsorbate's atoms vibrate harmonically on a rigid slab, with imaginary modes and those under 50 cm⁻¹ raised to that, which understates the entropy of what is loosely bound.", "°C": [200, 300, 400], "forward": {"rev-vdW-DF2_zero_point_change_to_the_top_eV": -0.15, "rev-vdW-DF2_prefactor_over_the_top_at_300_°C_per_s": "2.2e+13", "log10_rate_constant_per_s": {"rev-vdW-DF2": [3.5, 5.3, 6.6], "r²SCAN+rVV10": [3.7, 5.4, 6.7], "optB88-vdW": [2.2, 4.2, 5.6], "RPBE": [4.1, 5.8, 7.0], "range": [1.9, 1.6, 1.4], "range_without_RPBE": [1.5, 1.2, 1.1]}}, "backward": {"rev-vdW-DF2_zero_point_change_to_the_top_eV": -0.03, "rev-vdW-DF2_prefactor_over_the_top_at_300_°C_per_s": "1.5e+13", "log10_rate_constant_per_s": {"rev-vdW-DF2": [1.1, 3.2, 4.7], "r²SCAN+rVV10": [0.6, 2.8, 4.4], "optB88-vdW": [0.9, 3.1, 4.6], "RPBE": [1.1, 3.3, 4.8], "range": [0.5, 0.5, 0.4], "range_without_RPBE": [0.5, 0.4, 0.3]}}, "from_the_gas": {"about": "Of an ideal gas that is trapped at every collision, and then either leaves or takes this step, on 15 sites a nm².", "collisions_per_site_and_s_at_10_Pa": [3800.0, 3400.0, 3200.0], "log10_chance_per_collision": {"rev-vdW-DF2": [0.0, 0.0, 0.0], "r²SCAN+rVV10": [0.0, 0.0, 0.0], "optB88-vdW": [0.0, 0.0, 0.0], "RPBE": [-14.8, -13.2, -12.1], "range": [14.8, 13.2, 12.1], "range_without_RPBE": [0.0, 0.0, 0.0]}}}, "in_rev-vdW-DF2": {"apart": {"Ir(hfac)(CO)2*": "Ir to 3 Ir; C to 1 Ir (×4)", "Ir(CF3C(O)CC(CF3)O)(CO)2*": "Ir to 3 Ir; C to 1 Ir (×2); C to 2 Ir; O to 1 Ir", "H*": "H to 1 Ir"}, "along_the_path": {"before": {"eV_against_the_top_on_the_structures_mesh": -0.2, "parting_C8–H9_Å": 1.13, "bonded": "Ir to 3 Ir; C to 1 Ir (×3)"}, "top": {"eV_against_the_top_on_the_structures_mesh": 0.0, "parting_C8–H9_Å": 1.47, "bonded": "Ir to 3 Ir; C to 1 Ir (×2); C to 2 Ir; H to 1 Ir"}, "after": {"eV_against_the_top_on_the_structures_mesh": -0.59, "parting_C8–H9_Å": 2.79, "bonded": "Ir to 3 Ir; C to 1 Ir (×2); C to 2 Ir; H to 2 Ir"}}, "at_the_top": {"bonds_to_the_slab_Å": {"Ir1–Ir(s)": [2.56, 2.69, 2.72], "C4–Ir(s)": [1.99], "C8–Ir(s)": [2.16, 2.17], "H9–Ir(s)": [1.66], "C10–Ir(s)": [2.16]}, "own_bonds_Å": {"Ir1–C2": 1.87, "C2–O3": 1.15, "Ir1–C4": 2.07, "C4–O5": 1.18, "O6–C7": 1.24, "C7–C8": 1.49, "C8–C10": 1.55, "Ir1–O11": 2.02, "C10–O11": 1.36, "C10–C12": 1.55, "C12–F13": 1.36, "C12–F14": 1.34, "C12–F15": 1.36, "C7–C16": 1.56, "C16–F17": 1.33, "C16–F18": 1.35, "C16–F19": 1.35}, "bader_charge_e": -0.45, "bader_charges_e": {"Ir1": 0.74, "C2": 1.0, "O3": -1.08, "C4": 0.82, "O5": -1.07, "O6": -1.02, "C7": 0.94, "C8": -0.21, "C10": 0.54, "O11": -0.96, "C12": 1.74, "F13": -0.61, "F14": -0.63, "F15": -0.64, "C16": 1.8, "F17": -0.61, "F18": -0.62, "F19": -0.63}, "work_function_eV": {"clean": 5.75, "with_it": 5.9}, "d_band_centre_of_the_bonded_atoms_when_clean_eV": -2.13, "largest_move_of_a_slab_atom_Å": 0.2, "wavenumbers_cm-1": "739i 32 44 52 62 63 69 73 76 85 90 111 125 140 156 190 210 221 232 247 259 299 344 390 414 428 443 455 466 484 494 502 515 523 536 566 591 623 652 681 695 740 767 842 944 1034 1050 1072 1079 1116 1140 1178 1221 1552 1821 1966 2020", "structure_Å": "Ir1 0.00 0.00 2.19; C2 -1.11 1.02 3.29; O3 -1.84 1.69 3.88; C4 -1.41 -1.51 2.14; O5 -1.89 -2.20 2.97; O6 1.26 -1.55 3.48; C7 2.38 -1.68 2.97; C8 2.81 -0.83 1.82; H9 4.25 -1.14 1.79; C10 2.76 0.68 2.16; O11 1.61 1.08 2.76; C12 3.87 1.18 3.12; F13 3.72 0.59 4.33; F14 3.81 2.51 3.29; F15 5.14 0.88 2.72; C16 3.35 -2.67 3.69; F17 3.01 -2.80 4.98; F18 4.63 -2.26 3.63; F19 3.27 -3.89 3.11; Ir(s) -1.37 -1.16 0.19; Ir(s) 1.44 -1.12 0.17; Ir(s) 0.00 1.29 -0.02; Ir(s) 4.14 -1.15 0.13; Ir(s) 2.80 1.30 0.09"}}, "notes": ["Whatever has over nine atoms other than H is in a wider cell than the rest. Each energy is taken against its own cell's clean slab."], "run_times": ["a search for a fragment's poses with the learned potential PET-MAD (169 atoms): 2,943 s on 16 vCPUs (AMD EPYC).", "a search for a step's saddles with the learned potential PET-MAD (169 atoms): 837 s on 16 vCPUs (AMD EPYC).", "rev-vdW-DF2 search for a saddle and its ends in our DFT code, with the learned potential PET-MAD choosing the steps (169 atoms): 2,773 s on 16 vCPUs (AMD EPYC).", "rev-vdW-DF2 relaxation of a slab in our DFT code (150 atoms): 177 s on 16 vCPUs (AMD EPYC).", "a run of our DFT code that needed more memory, 2 runs (150 to 169 atoms): 256 to 260 s each on 16 vCPUs (AMD EPYC).", "rev-vdW-DF2 single point on a slab in our DFT code, with a search for lower electronic states, 2 runs (150 to 169 atoms): 962 to 2,585 s each on 32 vCPUs (AMD EPYC, Intel Xeon).", "r²SCAN+rVV10 single point on a slab in our DFT code, with a search for lower electronic states, 2 runs (150 to 169 atoms): 475 to 2,444 s each on 16 vCPUs (AMD EPYC, Intel Xeon).", "optB88-vdW single point on a slab in our DFT code, with a search for lower electronic states, 2 runs (150 to 169 atoms): 189 to 339 s each on 16 vCPUs (AMD EPYC).", "RPBE single point on a slab in our DFT code, with a search for lower electronic states, 2 runs (150 to 169 atoms): 123 to 240 s each on 16 vCPUs (AMD EPYC, Intel Xeon).", "rev-vdW-DF2 single point on a slab in our DFT code, with a search for lower electronic states (150 atoms): 111 s on 16 vCPUs (AMD EPYC).", "searches for saddles and their ends with a learned potential, and not DFT (169 atoms): 23 s on one shared H100.", "rev-vdW-DF2 force constants of an adsorbate by finite differences in our DFT code, 4 runs (169 atoms): 1,958 to 6,497 s each on 16 vCPUs (AMD EPYC, Intel Xeon)."]}